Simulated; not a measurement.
{"material": "amorphous Ge₂₅As₁₄Se₅₅Te₆", "nominal_atomic_percent": {"As": 14.0, "Ge": 25.0, "Se": 55.0, "Te": 6.0}, "how_its_cells_were_made": "A learned potential (a NEP) cooled 6 melts of about 100 atoms (starting temperature 1200 K) at 0.7 K/ps, under 0.3 GPa, and another, PET-MAD, annealed them. VASP, in r²SCAN+rVV10 without spin, then relaxed each glass's atoms and volume at 0 K. The melts were cooled under a load, which was chosen to bring six trial glasses near their measured densities. So fast a quench leaves more disorder than a real glass has, and the composition may really crystallise or unmix.", "cell": "Number 2 of 6. One cell's values scatter about the glass's.", "atoms_in_the_cell": {"As": 14, "Ge": 25, "Se": 55, "Te": 6}, "structure": {"method": "A learned potential's quench, last relaxed in r²SCAN+rVV10 by our DFT code.", "cubic_cell_side_angstrom": 14.402, "positions_angstrom": {"As": [[11.02, 4.15, 1.91], [1.47, 10.18, 5.12], [11.6, 13.65, 0.81], [0.02, 3.78, 8.55], [3.77, 4.53, 6.11], [4.19, 7.52, 8.53], [9.26, 11.31, 6.46], [8.39, 0.6, 5.68], [10.95, 5.17, 8.9], [3.79, 5.64, 10.1], [10.3, 12.08, 10.21], [2.37, 3.09, 12.85], [0.01, 0.56, 5.22], [0.67, 14.18, 14.31]], "Ge": [[8.45, 2.39, 2.9], [7.9, 11.72, 9.83], [8.5, 8.97, 12.14], [11.03, 3.13, 5.54], [3.79, 13.33, 0.3], [6.54, 6.89, 0.63], [7.4, 5.53, 8.35], [4.33, 3.93, 8.44], [12.76, 1.88, 8.59], [2.79, 11.19, 9.52], [13.75, 6.14, 11.61], [12.93, 6.27, 3.51], [3.86, 10.75, 2.79], [0.59, 9.29, 10.59], [5.83, 5.51, 11.49], [11.65, 8.85, 12.16], [4.89, 13.21, 8.41], [1.01, 8.83, 3.07], [6.6, 8.42, 3.37], [11.86, 0.32, 11.82], [3.98, 2.02, 14.36], [12.54, 11.05, 3.24], [10.1, 8.32, 3.07], [2.61, 1.23, 7.2], [7.09, 3.55, 14.27]], "Se": [[6.69, 1.7, 4.29], [3.29, 13.4, 10.17], [7.65, 12.8, 5.26], [5.61, 6.34, 2.74], [12.33, 1.02, 6.35], [6.36, 3.2, 12.04], [9.13, 4.63, 3.39], [11.81, 2.34, 13.14], [13.49, 9.41, 1.81], [8.5, 1.79, 0.6], [8.37, 5.55, 14.32], [11.66, 7.52, 4.96], [5.33, 12.06, 1.5], [1.89, 2.9, 5.66], [1.23, 1.06, 12.33], [13.78, 3.88, 10.89], [13.88, 9.64, 12.62], [7.79, 10.21, 7.98], [10.15, 1.01, 3.86], [9.62, 14.22, 11.53], [0.96, 13.93, 7.13], [4.95, 6.83, 13.28], [6.0, 6.92, 7.04], [0.49, 10.97, 8.94], [4.66, 0.24, 6.52], [2.75, 0.7, 1.6], [13.29, 14.39, 9.93], [0.88, 6.47, 3.54], [9.42, 5.8, 7.14], [12.91, 13.0, 13.19], [14.18, 7.33, 9.6], [4.41, 10.95, 7.82], [6.65, 3.27, 8.41], [6.86, 10.79, 11.69], [12.75, 3.78, 3.69], [5.23, 3.51, 1.36], [2.89, 9.46, 11.16], [10.61, 12.75, 7.9], [5.18, 9.9, 4.55], [12.58, 1.47, 0.78], [1.97, 12.16, 13.8], [8.36, 8.26, 4.88], [12.05, 6.22, 1.31], [7.28, 9.07, 1.15], [10.32, 9.97, 13.7], [11.54, 6.44, 12.39], [7.03, 13.85, 9.18], [5.14, 0.25, 13.28], [12.71, 4.96, 7.24], [2.97, 2.21, 9.34], [10.25, 10.92, 3.13], [7.79, 6.46, 10.51], [2.85, 9.0, 1.56], [13.22, 13.26, 2.51], [2.23, 12.09, 3.84]], "Te": [[13.45, 10.89, 5.66], [10.34, 2.61, 9.23], [0.9, 4.19, 0.27], [2.32, 6.56, 6.92], [0.99, 6.69, 13.58], [10.34, 9.07, 9.94]]}}, "density": {"method": "The volume that VASP's r²SCAN+rVV10 gave after the learned potential's quench.", "known_error": "It was about 4% under the measured density in 32 chalcogenide glasses and films.", "g_per_cm3": 4.43}, "thermal_conductivity": {"method": "Calculated by the harmonic theory of Allen and Feldman, in r²SCAN+rVV10 without spin, by our plane-wave PAW DFT code. That relaxed the cell's atoms again at its volume, to 0.003 eV/Å, and found its force constants by perturbation theory, at 300 eV and Γ. They were interpolated to 4×4×4 wavevectors, with the long-ranged forces of the Born charges. A mode's diffusivity sums its couplings to the others by the heat flux, and we gave that sum's delta function a Gaussian's standard deviation of 0.4 meV, which is four spacings of the lower half of the modes. The modes have Bose–Einstein statistics, and the structure is frozen at every temperature. Anharmonicity, the long free paths of sound waves, any electrons' heat and a film's interfaces are left out.", "known_error": "It usually reads low, and it failed its check on changes. For about 35 chalcogenide glasses and films at room temperature, it gave a median of about 0.75 of the measured value, and 0.6 to 1.15 for eight in ten. Most bulk selenides read about 0.7, as did Ge₂Sb₂Te₅, the best-measured film, while one laboratory's films and two Te-rich glasses mostly read high. It followed the changes among bulk Ge–Ga–Se glasses, but among like tellurides it did worse than assuming none. Other temperatures are unchecked, and many such glasses soften or crystallise below 600 K.", "at_300_k_w_per_m_k": 0.144, "along_x_y_and_z_at_300_k_w_per_m_k": [0.163, 0.156, 0.113], "by_temperature_w_per_m_k": {"100 K": 0.129, "150 K": 0.137, "200 K": 0.141, "250 K": 0.143, "300 K": 0.144, "400 K": 0.145, "500 K": 0.146, "600 K": 0.146}}, "dielectric_response": {"method": "Perturbation theory in r²SCAN+rVV10 by our DFT code, on one shifted k-point, with the ions' part from the harmonic modes at Γ. One soft mode can dominate that part in a cell.", "known_error": "These weren't checked against measurements, and defect levels in a quenched cell's gap can inflate them. In 99 chalcogenide cells the electronic constant was a median 6% above that of a method in VASP, and the static one 9%. In this cell, the program warned that the k-points may be too few for this response.", "electronic_dielectric_constant": 7.69, "static_dielectric_constant": 12.4, "mean_born_charges_e": {"As": 1.1, "Ge": 2.34, "Se": -1.28, "Te": -0.54}}, "run_times": ["r²SCAN+rVV10 relaxation, perturbation theory with a field and Allen–Feldman sums in our DFT code (100 atoms): 1,096 s on 16 vCPUs (AMD EPYC)."]}